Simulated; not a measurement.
{"formula": "Y2Co2In", "space_group": "Cmmm", "property": "surface energy and work function", "of": {"face": "(0 1 0)", "terminations": ["Y, with Co at 1.02 Å beneath it as cut", "In, with Y at 1.90 Å beneath it as cut"]}, "method": {"name": "r²SCAN on a slab", "program": "dft", "known_error": "In our r²SCAN tests on four faces of Fe and Ni, work functions were 0.25 to 1.0 eV too low, and Fe's mean surface energy matched measurement; other magnets' are untested."}, "notes": ["The slab was started in the crystal's magnetic order, and no other was tried at the face.", "The surface stress is rough: in our test on one face of a metal, it went from 0.8 to 1.9 N/m with the mesh and the thickness.", "The moments are sizes, for each element's outermost atoms, however deep those lie. Each is within a sphere whose radius is about 0.4 of its atom's shortest bond, so a change in that bond at the face changes the value by that alone.", "The cut breaks 26.5 Y–In (3.34 Å), 6.6 Co–In (2.92 Å) and 6.6 Y–Y (3.80 Å) bonds per nm², for the two new faces together.", "The slab's two sides differ, so its energy and stress are their means, and any pair of numbers is in the order of the terminations.", "The slab is bare and stoichiometric. A learned potential (PET-OMat) chose its cut and starting positions, from which r²SCAN relaxed it, with its middle held. A reconstruction may have been missed, and no other thickness was tried.", "The remaining notes are on the crystal's structure and ground state.", "r²SCAN puts the magnetic metals Cr, Fe and Co too low in energy beside many of their compounds, so one that has been made can seem unstable, most of all where that element is among its competing phases.", "r²SCAN can give a metal moments that are too large, or that the real one lacks, and can choose the wrong order."], "values": {"mean_surface_energy_J_per_m2": 1.14, "work_function_eV": [3.03, 4.34], "mean_tensile_surface_stress_averaged_over_directions_N_per_m": 0.7, "outer_atoms_move_out_from_slab_middle_A": [{"Y": -0.07}, {"In": -0.12}], "moment_within_spheres_of_topmost_atoms_μB": [{"Co": 1.53}, {"Co": 1.48}], "their_moment_within_spheres_in_the_crystal_μB": [{"Co": 1.55}, {"Co": 1.55}]}, "structure": {"cell": {"a": 3.805, "b": 13.941, "c": 3.968}, "sites": [["Y", "4i", 0, 0.1363, 0], ["Co", "4j", 0, 0.2909, 0.5], ["In", "2c", 0.5, 0, 0.5]], "relaxed_in": "r²SCAN", "starting_structure": "a calculated one, made by putting other elements into a structure from the Materials Project or the Crystallography Open Database and relaxing it with the learned potential PET-OMat", "slab": {"atoms": 20, "thickness_A": 13.9, "surface_cell": {"a": 3.8, "b": 7.94, "gamma": 90.0}}}, "ground_state": {"method": "r²SCAN", "program": "dft", "energy_above_hull_meV_per_atom": 13, "magnetic_order": "antiferromagnetic"}, "notes_on_the_results": {"notes": ["Another cut of this face gives 1.15 J/m²."]}, "run_times": {"this_property": ["The learned potential PET-OMat, first guess at the structure, which DFT may not use (10 atoms): 9 s on 4 vCPUs (Intel Xeon).", "The learned potential PET-OMat, screening and relaxations of candidate slabs, 3 runs (at most 96 atoms): from 37 s (1 face) to 3.5 min (13 faces) on 16 vCPUs, summing to 5.0 min.", "r²SCAN relaxation in a fixed cell, 5 runs (spin-polarised, cell with vacuum): from 58 s (20 atoms, 50 k-points, 5 steps) to 7.9 min (40 atoms, 30 k-points, 6 steps) on 16 vCPUs, summing to 16 min.", "r²SCAN single point, 10 runs (spin-polarised): from 39 s (20 atoms, 105 k-points, cell with vacuum) to 5.2 min (40 atoms, 60 k-points, cell with vacuum) on 16 vCPUs, summing to 24 min.", "Together these used 12 vCPU-hours.", "These runs were for 5 cuts of its faces together."]}}